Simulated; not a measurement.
{"property": "how strain changes a point defect's energies", "host": "fluorite-type CoSi2", "formula": "CoSi2", "defect": "P on a site of Co", "symbol": "P_Co", "method": "Plane-wave PAW DFT, in a supercell of 96 sites with 6×6×6 k-points, Methfessel–Paxton smearing of 0.2 eV and the defect's own symmetry, at 0 K and without vibrations, dispersion or spin–orbit coupling. It started on that site and was rattled and relaxed, and no other site was searched. PBEsol relaxed the atoms to 0.005 eV/Å without strain, and to 0.01 at each strain of the series. r²SCAN and RPBE each moved the atoms again, without strain. Each method has its own lattice and elastic constants, and its cutoff's middle is 390 eV in PBEsol, 570 eV in r²SCAN and 390 eV in RPBE. Each relaxed cell was searched for lower electronic states of that symmetry. A strained one starts from the unstrained structure and magnetic order, so another form may come lower under strain. Dipoles come from the stress less the perfect supercell's, averaged over the defect's own symmetry.", "known_error": "On about 4×4×4 k-points the main method (PBEsol, or RPBE in Fe, Co and Ni) missed 63 measured volumes of solutes and vacancies in elemental metals by just over 25% of their mean size on average, with every clear sign right, which narrowly fails a mark that was set beforehand. It was worst in iron and for both vacancies that were checked, whose contractions came out about twice the measured ones. No compound was checked. The series' departures from straight lines depend on the k-mesh, and are unsure.", "definitions": "Strain and stress are positive in tension. The conventional cell's a lies along x and its b in the plane of x and y, and tensors are listed as xx, yy, zz, yz, xz and xy. The elastic dipole is minus the formation energy's slope in the strain, with the atoms' chemical potentials fixed. The relaxation volume is that energy's slope in the pressure, where 1 Å³ is 6.24 meV/GPa. It's the crystal's change of volume at a fixed number of sites. An atom's listed neighbours are only its nearest, and may leave out bonds that are over about a tenth longer. Under biaxial strain the crystal is a film on the named plane with a free face, and under uniaxial stress a bar along the named direction with free sides, both by linear elasticity.", "notes": [], "host_crystal": {"space_group": "Fm-3m", "a_b_c_Å": {"PBEsol": [5.312, 5.312, 5.312], "r²SCAN": [5.315, 5.315, 5.315], "RPBE": [5.391, 5.391, 5.391]}, "volume_per_atom_Å3": {"PBEsol": 12.49, "r²SCAN": 12.51, "RPBE": 13.05}, "bulk_modulus_GPa": {"PBEsol": 194, "r²SCAN": 197, "RPBE": 171}, "elastic_constants_in_PBEsol_GPa": {"C11": 263, "C12": 160, "C44": 96}}, "structure_in_PBEsol": {"point_group_within_0.04_Å": "m-3m", "in_words": "One P has 8 Si at 2.45 Å, and lies on a site of Co, which in the perfect crystal has 8 neighbours at a mean 2.30 Å.", "nearest_atoms_Å": ["P 0.00 0.00 0.00", "Si 1.41 1.41 1.41", "Si -1.41 -1.41 -1.41", "Si 1.41 1.41 -1.41", "Si 1.41 -1.41 1.41", "Si -1.41 1.41 -1.41", "Si 1.41 -1.41 -1.41", "Si -1.41 -1.41 1.41", "Si -1.41 1.41 1.41"]}, "Bader_charges_and_volumes_in_PBEsol": "P -1.52 e and 18.5 Å³; the perfect host's Co -1.17 e and 13.5 Å³; the perfect host's Si +0.58 e and 12.0 Å³", "elastic_dipole_eV": {"PBEsol": [8.1, 8.1, 8.1, 0.0, 0.0, 0.0], "r²SCAN": [8.0, 8.0, 8.0, 0.0, 0.0, 0.0], "RPBE": [7.3, 7.3, 7.3, 0.0, 0.0, 0.0]}, "relaxation_volume_Å3": {"PBEsol": 6.7, "r²SCAN": 6.5, "RPBE": 6.9}, "slopes_of_the_formation_energy": {"meV_per_%_of_biaxial_strain": {"(0 0 1)": {"PBEsol": -63, "r²SCAN": -64, "RPBE": -55}}, "meV_per_%_of_strain_under_uniaxial_stress": {"[1 0 0]": {"PBEsol": -20, "r²SCAN": -20, "RPBE": -17}}}, "agreement_of_the_methods": "Each of the defect's volumes and slopes has 3 methods. Of the 3 that aren't close to zero, they agree on every sign, and their range is a median 14% of the largest size.", "series_in_PBEsol": {"hydrostatic_pressure": {"volume_change_%": [-1.5, 0.0, 1.5], "pressure_GPa": [3.02, 0.0, -2.81], "defect": {"change_in_formation_energy_meV": [122, 0, -122], "mean_distance_from_P_to_its_8_nearest_Si_Å": [2.432, 2.449, 2.467]}}, "biaxial_strain_on_(0 0 1)": {"strain_%": [-2.0, -1.0, 0.0, 1.0, 2.0], "stress_GPa": [-4.57, -2.27, 0.0, 2.28, 4.63], "volume_change_per_unit_strain": 0.78, "defect": {"change_in_formation_energy_meV": [156, 69, 0, -60, -117], "mean_distance_from_P_to_its_8_nearest_Si_Å": [2.432, 2.44, 2.449, 2.458, 2.468]}}, "uniaxial_stress_along_[1 0 0]": {"strain_%": [-1.0, 0.0, 1.0], "stress_GPa": [-1.47, 0.0, 1.36], "volume_change_per_unit_strain": 0.24, "defect": {"change_in_formation_energy_meV": [21, 0, -17], "mean_distance_from_P_to_its_8_nearest_Si_Å": [2.447, 2.449, 2.452]}}}, "run_times": ["PBEsol relaxation, in the DFT code (96 atoms): 33 s on 16 vCPUs (Intel Xeon 6975P-C).", "PBEsol relaxation and search for lower states of the perfect supercell, in the DFT code (96 atoms): 55 s on 16 vCPUs (AMD EPYC).", "PBEsol relaxation and search for lower states, in the DFT code (96 atoms): 154 s on 16 vCPUs (Intel Xeon 6975P-C).", "PBEsol relaxations and searches for lower states under strain of the perfect supercell, in the DFT code, 3 runs (96 atoms): 101 to 382 s each on 16 vCPUs (AMD EPYC).", "PBEsol relaxations and searches for lower states under strain, in the DFT code, 3 runs (96 atoms): 353 to 1,260 s each on 16 vCPUs (AMD EPYC, Intel Xeon 6975P-C).", "r²SCAN relaxation and search for lower states of the perfect supercell, in the DFT code (96 atoms): 144 s on 16 vCPUs (AMD EPYC).", "r²SCAN relaxation and search for lower states, in the DFT code (96 atoms): 824 s on 16 vCPUs (AMD EPYC 9755).", "RPBE relaxation and search for lower states of the perfect supercell, in the DFT code (96 atoms): 84 s on 16 vCPUs (AMD EPYC).", "RPBE relaxation and search for lower states, in the DFT code (96 atoms): 102 s on 16 vCPUs (AMD EPYC)."]}